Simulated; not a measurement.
{"material": "amorphous Al₆₂Y₁₅Zr₁₃La₁₀ oxide", "nominal_atomic_percent": {"Al": 24.17, "La": 3.9, "O": 61.01, "Y": 5.85, "Zr": 5.07}, "how_its_cells_were_made": "The learned potential PET-MAD-S 1.6 cooled 6 melts of about 100 atoms (starting temperature 2900 to 3600 K) at 64 to 78 K/ps, with its pressure corrected to DFT's, to 45% of their starting temperature, and then to 300 K in a few ps. VASP, in r²SCAN+rVV10 without spin, then relaxed each glass's atoms and volume at 0 K. Springs kept the hot anions from pairing. So fast a quench leaves more disorder than a real glass has, and the composition may really crystallise or unmix.", "cell": "Number 5 of 6. One cell's values scatter about the glass's.", "atoms_in_the_cell": {"Al": 24, "La": 4, "O": 61, "Y": 6, "Zr": 5}, "structure": {"method": "A learned potential's quench, last relaxed in r²SCAN+rVV10 by our DFT code.", "cubic_cell_side_angstrom": 10.802, "positions_angstrom": {"Al": [[0.88, 5.09, 7.72], [10.52, 4.27, 2.0], [6.8, 2.11, 9.36], [2.34, 9.73, 8.8], [7.92, 10.8, 0.63], [9.46, 4.2, 5.74], [3.8, 3.27, 8.86], [5.01, 1.44, 0.4], [1.76, 5.02, 10.57], [10.05, 6.48, 9.55], [6.57, 5.17, 4.26], [10.18, 9.54, 9.58], [9.0, 6.4, 3.74], [5.45, 9.49, 1.53], [5.76, 7.27, 2.86], [3.08, 7.94, 0.6], [8.45, 3.87, 10.39], [1.18, 6.27, 4.43], [2.73, 2.95, 1.28], [1.14, 0.31, 4.7], [6.19, 10.49, 4.31], [1.64, 3.33, 4.22], [4.74, 2.77, 3.43], [1.17, 2.43, 6.96]], "La": [[0.13, 1.83, 10.13], [4.68, 1.34, 6.64], [8.87, 0.79, 7.07], [8.17, 2.37, 3.41]], "O": [[8.35, 4.7, 4.35], [2.09, 1.46, 0.67], [3.2, 3.88, 10.39], [6.77, 1.28, 0.2], [4.9, 6.09, 3.92], [7.85, 0.09, 4.81], [0.76, 4.26, 9.26], [5.56, 6.26, 9.59], [9.59, 8.04, 10.37], [4.44, 3.34, 5.15], [3.25, 10.57, 7.53], [5.56, 1.24, 3.87], [9.12, 2.44, 5.46], [2.86, 2.74, 3.08], [8.49, 4.56, 7.18], [6.81, 9.41, 0.43], [1.33, 6.46, 2.72], [7.25, 6.86, 3.9], [9.63, 5.78, 2.16], [2.73, 2.59, 7.7], [1.29, 4.03, 1.18], [10.29, 6.11, 5.04], [9.22, 0.0, 10.31], [2.69, 10.42, 4.3], [8.84, 8.42, 5.46], [3.08, 6.28, 0.03], [9.76, 9.32, 7.92], [0.52, 6.29, 10.74], [0.13, 1.44, 7.89], [10.74, 10.17, 5.55], [5.45, 9.78, 5.73], [4.59, 2.82, 1.43], [0.28, 0.17, 3.15], [0.04, 3.55, 3.54], [2.24, 4.91, 4.82], [1.5, 1.91, 5.31], [4.4, 8.09, 1.74], [6.24, 5.46, 6.01], [4.83, 1.95, 9.5], [6.67, 3.86, 10.03], [9.56, 8.13, 2.96], [2.58, 5.47, 7.51], [8.43, 0.15, 2.28], [10.64, 6.52, 7.91], [4.43, 0.04, 1.26], [6.11, 9.14, 3.15], [6.7, 1.38, 7.76], [7.3, 7.21, 7.98], [4.45, 7.24, 6.6], [0.33, 3.95, 6.53], [6.45, 6.53, 1.37], [9.34, 3.34, 1.03], [0.97, 10.25, 9.75], [3.45, 8.83, 9.92], [8.6, 5.56, 9.88], [4.91, 4.22, 7.81], [6.2, 3.82, 3.16], [1.67, 8.73, 1.28], [1.47, 7.77, 5.25], [8.62, 2.48, 9.33], [1.89, 8.38, 7.75]], "Y": [[2.27, 10.65, 2.08], [3.67, 7.0, 8.63], [6.69, 7.82, 6.02], [7.26, 7.46, 10.32], [5.17, 5.0, 0.54], [3.21, 8.98, 5.93]], "Zr": [[4.06, 5.16, 5.93], [10.59, 8.15, 6.5], [9.37, 9.9, 3.87], [6.87, 5.2, 8.01], [0.1, 7.43, 1.59]]}}, "density": {"method": "The volume that VASP's r²SCAN+rVV10 gave after the learned potential's quench.", "known_error": "It was 4% from the measured density (root mean square) in 45 oxide glasses and dense films.", "g_per_cm3": 4.17}, "thermal_conductivity": {"method": "Calculated by the harmonic theory of Allen and Feldman, in r²SCAN+rVV10 without spin, by our plane-wave PAW DFT code. That relaxed the cell's atoms again at its volume, to 0.003 eV/Å, and found its force constants by perturbation theory, at 500 eV and Γ. They were interpolated to 4×4×4 wavevectors, with the long-ranged forces of the Born charges. A mode's diffusivity sums its couplings to the others by the heat flux, and we gave that sum's delta function a Gaussian's standard deviation of 1.3 meV, which is four spacings of the lower half of the modes. The modes have Bose–Einstein statistics, and the structure is frozen at every temperature. Anharmonicity, the long free paths of sound waves, any electrons' heat and a film's interfaces are left out.", "known_error": "It usually reads low, and it failed its check on films. For about 55 bulk oxide glasses at room temperature, it gave a median 0.8 of the measured value, and 0.65 to 1.1 for eight in ten. About a quarter of those were measured as diffusivities, which we multiplied by our own heat capacities. For 19 oxide and nitride films the median was 0.8 too, but that range was 0.5 to 1.6, and it predicted the changes between one laboratory's films no better than assuming none. In–Zn and In–Ga–Zn oxides read 0.45 to 0.75, and no oxide of Hf or Zr could be checked. Other temperatures are nearly unchecked, and the cold values can be much lower still, as Si₃N₄'s was at 100 K.", "at_300_k_w_per_m_k": 0.989, "along_x_y_and_z_at_300_k_w_per_m_k": [0.963, 1.01, 0.993], "by_temperature_w_per_m_k": {"100 K": 0.442, "150 K": 0.646, "200 K": 0.797, "250 K": 0.908, "300 K": 0.989, "400 K": 1.09, "500 K": 1.15, "600 K": 1.19}}, "dielectric_response": {"method": "Perturbation theory in r²SCAN+rVV10 by our DFT code, on a shifted 2×2×2 mesh, with the ions' part from the harmonic modes at Γ. One soft mode can dominate that part in a cell.", "known_error": "These weren't themselves checked against measurements. In 356 oxide cells both constants were a median 2% above those of a method in VASP, whose static constant erred by about 25% against measured oxides. That one was 1.6 to 1.8 times too high for five of nine films with much La or Zr, and only 0.4 to 0.6 of the four highest measured constants, those of Nb₂O₅, SrTa₂O₆, LaLuO₃ and a bismuth borate.", "electronic_dielectric_constant": 3.34, "static_dielectric_constant": 12.9, "mean_born_charges_e": {"Al": 2.76, "La": 4.02, "O": -2.08, "Y": 3.63, "Zr": 4.56}}, "run_times": ["r²SCAN+rVV10 relaxation, perturbation theory with a field and Allen–Feldman sums in our DFT code (100 atoms): 555 s on 16 vCPUs (AMD EPYC)."]}